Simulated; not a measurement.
{"formula": "SrWO4", "space_group": "I4_1/a", "property": "spin–orbit splittings at the band edges", "method": {"name": "r²SCAN with spin–orbit coupling", "program": "dft", "known_error": "In our tests on 11 semiconductors with no atom heavier than tellurium, r²SCAN's split-off energies were typically 5% under the measured ones (in Carrier and Wei, arXiv:cond-mat/0403409), while its gaps are usually too narrow, and its spin splittings have had only one test against measurement (Sakano et al., arXiv:1205.3005)."}, "notes": ["The bands, and so the gap, were made self-consistent with spin–orbit coupling, with no atom moved.", "The crystal has an inversion, which with time reversal keeps every level twofold, so no band's spins are split.", "The remaining notes are on the crystal's structure and ground state.", "In a wide-gap oxide of Ti, V, Nb, Ta, Mo or W, the gap in r²SCAN is typically 0 to 15% below the measured edge of absorption, by our tests."], "structure": {"origin_choice": 2, "cell": {"a": 5.431, "c": 11.936}, "sites": [["Sr", "4a", 0, 0.25, 0.125], ["W", "4b", 0, 0.25, 0.625], ["O", "16f", 0.1411, 0.015, 0.7076]], "relaxed_in": "r²SCAN", "starting_structure": "a calculated one from the Materials Project"}, "values": {"r²SCAN_gap_without_the_coupling_eV": 4.97, "r²SCAN_gap_with_the_coupling_eV": 4.92, "valence_top_at": "Γ", "conduction_bottom_at": "Γ", "valence_spin_splitting_meV": 0, "valence_spin_splitting_coefficient_α_eV_Å": 0, "conduction_spin_splitting_meV": 0, "conduction_spin_splitting_coefficient_α_eV_Å": 0}, "ground_state": {"method": "r²SCAN", "program": "dft", "energy_above_hull_meV_per_atom": 0, "magnetic_order": "none"}, "notes_on_the_results": {"notes": ["Without the coupling, neither edge is a threefold level that lies clear of the other bands, so no split-off energy is given."]}, "run_times": {"this_property": ["r²SCAN+SOC single point with band energies (12 atoms, 75 k-points, with a search for the band edges): 36 s on 16 vCPUs (AMD EPYC)."]}}